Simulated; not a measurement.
{"defect": "a vacancy of O", "passivant": "2 F", "place": "0.6 Å into the Si from interface 2, Si(001) under Si₄O₅N₂", "stack": "Si₄O₅N₂ on Si(001)", "series": ["the passivants of one O vacancy (at O121, a vacancy of O) in a stack of Si₄O₅N₂ on Si(001), by the passivant"], "model": "The clean cell has 236 atoms and is 11.5 × 11.5 Å in the plane. It repeats 18 Å of Si and 11 Å of amorphous Si₄O₅N₂, with no vacuum. In the plane the Si has r²SCAN's lattice constant (a = 5.444 Å). The film is one small, fully bonded network of about 2.4 g/cm³, which stands in for the glass. The channel's atoms with one, two and three bonds to O or N number 4, 4 and 1 at interface 1, and 4, 5 and 3 at interface 2. The cell is one of 48 networks that were annealed by switching bonds under a model of springs, with six H atoms on chosen sorts of site. The learned potential PET-MAD relaxed the lowest, and r²SCAN chose among eight for a low energy, a clean gap, a small field in the channel and a usual density. The cell was aged until 47 anneals and pushes with PET-MAD proposed nothing that r²SCAN put 0.01 eV lower. r²SCAN then relaxed its atoms and its period. A real interface has many local structures, and this is only one.", "method": "Plane-wave PAW DFT in our DFT code, with waves that fade out about a cutoff of 510 eV and end at 561, the one k-point (¼, ¼, ¼) and 0.01 eV of Gaussian smearing. The meta-GGA r²SCAN and the screened hybrid HSE06 each relaxed all the atoms, at a fixed lattice. The learned potential PET-MAD, which knows no charge, relaxed 46 starts of the bare defect and 54 with the passivant, and proposed their forms. Rough neutral single points, and then the relaxed states' orbitals, suggested which charges could be stable with the Fermi level between about -1.6 and 2.7 eV on HSE06's scale below. No charge past ±4 was tried, nor past ±2 in a cell that differs from the clean one only by an O atom or an added H. r²SCAN relaxed the likeliest forms, and any that were built by rule, with the charge +2, +1 or 0 when bare and +2, +1 or 0 with the passivant. In each charge that the bare defect or the passivated one held, it also relaxed any new form among the lowest two that another learned potential found from those forms and 32 or more distortions. For the bare and the passivated defect that search had two rounds, whose starts and forms are counted together, repeats included. The second had more and other distortions, and handed up to twice as many forms to r²SCAN. HSE06 relaxed the lowest of them, and further starts. Each charge's lowest state was then solved again with a free spin and a search for lower electronic states. A charge counts only if it stays at the defect, and its periodic images are removed by this study's own solution of Komsa and Pasquarello's model for layered dielectrics. The single points are only of the charges that HSE06 holds. So small a cell can't show a shallow level. A layer's band edges are calculated apart, in the same functional on a k-mesh, and lined up by the potential at its inner atoms. They are the bulk material's, and lack a thin layer's confinement, though a monolayer's are those of the lone sheet. A crystal's have r²SCAN's shift from spin–orbit coupling, which nothing else has, and a glass's lie in the tails of its bands. No energy has vibrations or temperature.", "known_errors": "Against 10 measured activation energies of H₂'s reaction with dangling bonds and of the H's loss, with zero-point terms, HSE06 was 0.35 eV off on average (16% of their size). That missed our marks, but beat predicting no change between like cases. The others' mean misses were: HISS 0.36 eV (17%), r²SCAN 0.39 eV (18%). At the Si and Ge of a channel, its barriers counted from H₂ in the gas were on average 0.33 eV too low (21%), and its energies to free an H atom 0.48 eV too high (18%). Some of the measured barriers count from H₂ dissolved in the oxide, which could move that first error by 0.1 eV (6%) either way. Those are all in Si, SiGe, SiC or SiO₂, and no other material's, passivant's or step's energy was checked. r²SCAN's anharmonic X–H stretches were on average 2.6% from 12 measured ones, some of them on free surfaces. That failed our check, as it did no better between like cases than predicting no change. Against 10 measured levels of dangling bonds at Si and SiC under SiO₂, HSE06 was 0.58 eV off on average (28% of the gap). That failed our check, as it did no better between like cases than predicting no change. On Si its +1/0 levels were on average 0.31 eV too low (28%), and its 0/−1 levels 0.13 eV too high (12%). On SiC those of a C adatom over a second-layer C, which may not be the measured centre, were 2.01 eV too high (62%). Against 46 measured levels of main-group defects in bulk crystals, placed in the middle of such stacks' channels, HSE06 gave a value for 43, and was 0.13 eV off on average (7% of the gap). That missed our marks, but beat predicting no change between like cases. Against 24 measured levels of transition metals placed likewise, HSE06 was 0.18 eV off on average (13% of the gap). That passed our check. Against 9 measured levels in insulators, which are less surely assigned, HSE06 gave a value for 7, and was 0.54 eV off on average (8% of the insulator's calculated gap), mostly too low. That missed our marks, but beat predicting no change between like cases. Against 36 measured valence offsets at insulators, HSE06 was 0.73 eV off on average (36% of their size), mostly too low. That missed our marks, but beat predicting no change between like cases. HSE06's isotropic hyperfine couplings were a median of 22% from 9 measured ones. That missed our marks, but beat predicting no change between like cases. A 4×4 k-mesh moved r²SCAN's formation energies of seven defects by up to 0.03 eV (about 1%) in a stack on Si that is 12 Å wide, and a Si vacancy's by 0.18 eV (about 5%) in one of 11 Å. The search for forms had one round unless the method says two, and it can miss a lower one, above all in a glass. After one round, a harder search put some charge over 0.1 eV lower in r²SCAN in 18 of 70 random defects, by 0.55 eV on average (19% of those formation energies) and up to 1.3. After two, a third round did so in 8 of 50 others, by 0.47 eV on average (23% of those formation energies) and up to 1.0. A state with fewer than two unpaired electrons had our DFT code's light search for lower electronic states, and its standard one lowered none of 180 such states. In 139 defects, VASP's r²SCAN levels on the same structures differed by 0.02 eV on average (0.8% of the first layer's HSE06 gap). In 73 cases drawn at random, a wider search from another seed found a passivated form over 0.1 eV lower in r²SCAN for 21, by up to 3.44 eV (74% of its binding energy). In 69 cases, VASP's r²SCAN binding energy on the same structures differed by 0.03 eV on average (0.5%).", "notes": ["The lone interstitial: In HSE06's charge +1 it brings the new bonds Si75–F237 and Si84–F237. In HSE06's charge −1 it brings the new bond Si82–F237.", "Bare: In r²SCAN charge 0 lies 0.84 eV lower, by its relaxation alone, once the defect has moved to a site nearby, which isn't counted here.", "Bare: Other charges were tried only in r²SCAN, which gave none that HSE06 took up. This cell can't show a shallow level.", "With the passivant: In r²SCAN charge +2 lies 0.28 eV lower, by its relaxation alone, once the defect has moved to a site nearby, which isn't counted here.", "With the passivant: In charge +2 the atoms ended in different forms in HSE06 and r²SCAN, so part of their difference is one of structure.", "With the passivant: At a level outside the gap of Si, one of the two charges would in time give its carrier to those bands. It stays at the defect here, since this thin cell's gap is wider or its own atoms hold it."], "conventions": "Edges, levels and orbitals count from each functional's own valence edge of Si, where that layer comes nearest to the bare defect, though a lone interstitial inside that layer counts from the edge at its own place. A built-in field makes that edge vary with depth, which moves any energy that changes the charge. A binding energy is what it takes to remove the passivant, and a reaction energy is negative where passivation gives energy off. An energy at an edge or at mid-gap has the Fermi level there in Si, and each defect in its lowest held charge. Atoms keep their numbers in the clean stack, added ones follow those, and z runs across the layers. Each near atom is at its periodic image nearest the defect, so a bond may cross the cell's edge. An IAO charge is an atom's charge in our DFT code's intrinsic atomic orbitals.", "band_edges_eV": {"HSE06": {"Si": {"valence": 0.0, "conduction": 1.13}, "amorphous Si₄O₅N₂": {"valence": -2.21, "conduction": 3.79}}, "HISS": {"Si": {"valence": 0.0, "conduction": 1.41}, "amorphous Si₄O₅N₂": {"valence": -2.55, "conduction": 4.32}}, "TASK": {"Si": {"valence": 0.0, "conduction": 1.0}, "amorphous Si₄O₅N₂": {"valence": -2.14, "conduction": 4.49}}, "r²SCAN": {"Si": {"valence": 0.0, "conduction": 0.76}, "amorphous Si₄O₅N₂": {"valence": -1.81, "conduction": 3.23}}, "G₀W₀ from HSE06, in the bulk crystal, on HSE06's scale, with no like correction to the defect's levels": {"known_error": "G₀W₀'s edges aren't shown to be better than the hybrids'. It has no vertex terms or vibrations, its gap of Si is 1.41 eV, or 26% over the 1.12 measured at room temperature, and a start from r²SCAN made seven crystals' gaps 6 to 15% narrower.", "Si": {"valence": -0.55, "conduction": 0.86}}}, "binding_energy_eV": {"against 2 free F atoms": {"with both in charge 0": {"HSE06": 8.88, "HISS": 9.14, "r²SCAN": 9.44}, "at the valence edge": {"HSE06": 8.88, "HISS": 9.14, "r²SCAN": 9.44}, "at mid-gap": {"HSE06": 8.88, "HISS": 9.14, "r²SCAN": 9.44}, "at the conduction edge": {"HSE06": 8.88, "HISS": 9.14, "r²SCAN": 9.44}}, "against 2 separate atoms of interstitial F, as found at one place 5.3 Å into the Si": {"at the valence edge, where HSE06 gives that the charge +1": {"HSE06": 2.09, "r²SCAN": 2.71}, "at mid-gap, where HSE06 gives that the charge +1": {"HSE06": 3.21, "r²SCAN": 3.47}, "at the conduction edge, where HSE06 gives that the charge −1": {"HSE06": 3.5, "r²SCAN": 3.84}}}, "reaction_energy_at_mid-gap_eV": {"exchanging atoms with F₂ molecules": {"HSE06": -7.32, "HISS": -7.85, "r²SCAN": -7.73}, "from 2 HF, giving off H₂": {"HSE06": -1.51, "HISS": -1.76, "r²SCAN": -2.09}}, "effect on the gap of Si": {"bare, it is neutral across the gap; with the passivant, it is neutral across the gap": ["HSE06", "HISS", "TASK", "r²SCAN"]}, "lowest_held_charges_as_the_Fermi_level_rises_through_that_gap": {"bare": {"HSE06": ["0"], "HISS": ["0"], "TASK": ["0"], "r²SCAN": ["0"]}, "passivated": {"HSE06": ["0"], "HISS": ["0"], "TASK": ["0"], "r²SCAN": ["0"]}}, "charge_transition_levels_eV": {"bare": "No deep level was found.", "passivated": {"+2/+1, which are never the lowest together in HSE06": {"HSE06": 0.03, "HISS": 0.2, "TASK": -0.31, "r²SCAN": -0.24}, "+2/0": {"HSE06": -0.18, "HISS": 0.0, "TASK": -0.58, "r²SCAN": -0.41}, "+1/0, which are never the lowest together in HSE06": {"HSE06": -0.39, "HISS": -0.21, "TASK": -0.85, "r²SCAN": -0.59}}}, "agreement_of_the_functionals": {"spread_of_the_binding_energy_at_mid-gap": "0.56 eV, or 6% of HSE06's binding energy", "all_give_the_reaction_with_the_elements_one_sign": true}, "bare_at_mid-gap_in_HSE06": [{"charge": "0", "net_spin_moment_mu_B": 0, "atoms": [{"atom": "Si3", "bonds_angstrom": {"O120": 1.634, "O232": 1.638, "Si2": 2.368, "Si14": 2.383}, "bond_angles_degrees": [83.2, 101.1, 101.3, 109.1, 120.9, 141.5], "iao_charge": 1.0, "iao_charge_in_the_clean_stack": 1.41}, {"atom": "Si14", "bonds_angstrom": {"Si6": 2.31, "Si23": 2.37, "Si3": 2.383, "Si26": 2.4}, "bond_angles_degrees": [91.4, 102.1, 105.5, 114.7, 117.9, 119.0], "iao_charge": -0.06, "iao_charge_in_the_clean_stack": 0.51}], "distances_across_the_defect_angstrom": {"Si3–Si14": 2.38}, "new_bonds_angstrom": {"Si3–Si14": 2.38}, "largest_move_of_a_host_atom_angstrom": {"within 5 Å": 0.24, "beyond": 0.11}, "included_correction_for_periodic_images_eV": 0.0}], "passivated_in_HSE06": [{"charge": "+2", "net_spin_moment_mu_B": 0, "atoms": [{"atom": "F237", "bonds_angstrom": {"Si14": 1.744, "Si3": 1.874}, "bond_angles_degrees": [126.0], "iao_charge": -0.48}, {"atom": "F238", "bonds_angstrom": {"Si3": 1.586}, "iao_charge": -0.53}, {"atom": "Si3", "bonds_angstrom": {"F238": 1.586, "O232": 1.602, "O120": 1.612, "O221": 1.784, "F237": 1.874}, "iao_charge": 1.83, "iao_charge_in_the_clean_stack": 1.41}, {"atom": "Si14", "bonds_angstrom": {"F237": 1.744, "Si26": 2.344, "Si6": 2.348, "Si23": 2.355}, "bond_angles_degrees": [85.5, 95.6, 107.6, 111.2, 125.7, 130.6], "iao_charge": 0.44, "iao_charge_in_the_clean_stack": 0.51}, {"atom": "Si2", "bonds_angstrom": {"H122": 1.47, "O233": 1.85, "Si11": 2.347, "Si10": 2.351}, "bond_angles_degrees": [96.7, 106.4, 109.7, 112.5, 114.4, 116.4], "iao_charge": 0.55, "iao_charge_in_the_clean_stack": 0.04}], "distances_across_the_defect_angstrom": {"Si3–Si14": 3.22}, "new_bonds_angstrom": {"Si2–O233": 1.85, "Si3–O221": 1.78, "Si3–F237": 1.87, "Si3–F238": 1.59, "Si14–F237": 1.74}, "broken_bonds_angstrom": {"Si2–Si3": 4.25}, "largest_move_of_a_host_atom_angstrom": {"within 5 Å": 1.14, "beyond": 0.52}, "included_correction_for_periodic_images_eV": 0.4}, {"charge": "+1", "net_spin_moment_mu_B": 1, "atoms": [{"atom": "F237", "bonds_angstrom": {"Si3": 1.564}, "iao_charge": -0.51}, {"atom": "F238", "bonds_angstrom": {"Si3": 1.598}, "iao_charge": -0.53}, {"atom": "Si3", "bonds_angstrom": {"F237": 1.564, "O232": 1.569, "F238": 1.598, "O120": 1.607}, "bond_angles_degrees": [99.1, 102.5, 105.8, 106.8, 107.6, 132.1], "iao_charge": 1.87, "iao_charge_in_the_clean_stack": 1.41}, {"atom": "Si14", "bonds_angstrom": {"Si26": 2.323, "Si23": 2.324, "Si6": 2.334}, "bond_angles_degrees": [108.3, 113.8, 124.0], "iao_charge": -0.08, "iao_charge_in_the_clean_stack": 0.51}, {"atom": "Si2", "bonds_angstrom": {"H122": 1.468, "O233": 1.851, "Si11": 2.363, "Si10": 2.372}, "bond_angles_degrees": [92.9, 106.1, 110.6, 112.9, 115.6, 117.3], "iao_charge": 0.56, "iao_charge_in_the_clean_stack": 0.04}], "distances_across_the_defect_angstrom": {"Si3–Si14": 3.1}, "new_bonds_angstrom": {"Si2–O233": 1.85, "Si3–F237": 1.56, "Si3–F238": 1.6}, "broken_bonds_angstrom": {"Si2–Si3": 3.63}, "largest_move_of_a_host_atom_angstrom": {"within 5 Å": 1.01, "beyond": 0.24}, "hirshfeld_spins": {"Si14": 0.48}, "hyperfine_couplings_MHz": [{"atom": "Si14", "isotope": "Si-29", "isotropic": -173.0, "principal_values": [-312.8, -103.6, -102.6]}, {"atom": "F237", "isotope": "F-19", "isotropic": 194.4, "principal_values": [151.4, 152.5, 279.1]}, {"atom": "F238", "isotope": "F-19", "isotropic": 62.3, "principal_values": [47.2, 47.6, 92.2]}, {"atom": "O120", "isotope": "O-17", "isotropic": -55.4, "principal_values": [-66.3, -50.2, -49.5]}], "localised_orbitals": [{"eV": -0.32, "spin": "up", "filling": 1.0, "share_on_the_near_atoms": 0.46, "largest_shares": {"Si14": 0.25, "Si15": 0.04, "Si33": 0.04}}, {"eV": 1.04, "spin": "down", "filling": 0.0, "share_on_the_near_atoms": 0.55, "largest_shares": {"Si14": 0.31}}], "included_correction_for_periodic_images_eV": 0.11}, {"charge": "0", "net_spin_moment_mu_B": 0, "atoms": [{"atom": "F237", "bonds_angstrom": {"Si14": 1.632}, "iao_charge": -0.54}, {"atom": "F238", "bonds_angstrom": {"Si3": 1.593}, "iao_charge": -0.53}, {"atom": "Si3", "bonds_angstrom": {"O232": 1.59, "F238": 1.593, "O120": 1.625, "Si2": 2.27}, "bond_angles_degrees": [102.4, 103.1, 105.2, 112.2, 112.6, 121.4], "iao_charge": 1.46, "iao_charge_in_the_clean_stack": 1.41}, {"atom": "Si14", "bonds_angstrom": {"F237": 1.632, "Si26": 2.33, "Si6": 2.361, "Si23": 2.402}, "bond_angles_degrees": [90.4, 98.8, 103.4, 107.7, 128.6, 131.2], "iao_charge": 0.57, "iao_charge_in_the_clean_stack": 0.51}], "distances_across_the_defect_angstrom": {"Si3–Si14": 3.37}, "new_bonds_angstrom": {"Si3–F238": 1.59, "Si14–F237": 1.63}, "largest_move_of_a_host_atom_angstrom": {"within 5 Å": 0.43, "beyond": 0.16}, "included_correction_for_periodic_images_eV": 0.0, "near_atoms_angstrom": {"F238": [-0.98, 0.06, -0.61], "F237": [1.21, 0.02, 0.56], "Si14": [0.41, -0.88, 1.66], "Si3": [-1.17, 1.55, -0.07], "O120": [-0.21, 1.86, 1.2], "O221": [1.42, 0.5, -2.02], "Si6": [-0.15, -2.72, 0.29], "O232": [-0.56, 2.49, -1.21], "N142": [-1.62, -2.56, -0.66], "N130": [0.26, -1.87, -2.62], "Si23": [-1.62, -0.46, 2.88], "Si162": [2.75, 1.23, -1.47], "Si153": [0.87, -0.4, -3.26], "O193": [2.64, -2.15, -0.95], "Si181": [-1.43, -2.26, -2.39], "Si2": [-3.37, 1.6, 0.46], "Si11": [-3.56, -0.52, 1.47], "Si26": [2.18, -0.67, 3.15], "O228": [-2.37, -1.09, -3.02], "Si8": [4.04, 1.32, 0.46], "Si17": [4.02, -0.61, 1.73]}}], "higher_forms_with_the_passivant": {"charge +2": {"HSE06": [{"eV_higher": 0.03, "net_spin_moment_mu_B": 0, "new_bonds_angstrom": {"Si2–O233": 1.84, "Si3–F237": 1.56, "Si3–F238": 1.59}, "broken_bonds_angstrom": {"Si2–Si3": 3.66}}], "r²SCAN": [{"eV_higher": 0.05, "net_spin_moment_mu_B": 0, "new_bonds_angstrom": {"Si2–O233": 1.85, "Si3–O221": 1.79, "Si3–F237": 1.88, "Si3–F238": 1.59, "Si14–F237": 1.75}, "broken_bonds_angstrom": {"Si2–Si3": 4.23}}, {"eV_higher": 0.16, "net_spin_moment_mu_B": 0, "new_bonds_angstrom": {"Si2–O233": 1.84, "Si3–F237": 1.56, "Si3–F238": 1.61}, "broken_bonds_angstrom": {"Si2–Si3": 3.84}}]}, "charge 0": {"r²SCAN": [{"eV_higher": 0.23, "net_spin_moment_mu_B": 0, "new_bonds_angstrom": {"Si2–O233": 1.92, "Si3–Si14": 2.4, "Si3–F237": 1.65, "Si3–F238": 1.67}, "broken_bonds_angstrom": {"Si2–Si3": 3.65}}, {"eV_higher": 0.37, "net_spin_moment_mu_B": 0, "new_bonds_angstrom": {"Si2–O120": 1.8, "Si3–Si14": 2.42, "Si3–F237": 1.71, "Si3–F238": 1.65}, "broken_bonds_angstrom": {"Si2–Si3": 3.03}}, {"eV_higher": 0.66, "net_spin_moment_mu_B": 0, "new_bonds_angstrom": {"Si3–Si12": 2.32, "Si3–F238": 1.62, "Si14–F237": 1.65, "Si24–O120": 1.64}, "broken_bonds_angstrom": {"Si3–O120": 3.43, "Si12–Si24": 3.1}}, {"eV_higher": 0.99, "net_spin_moment_mu_B": 0, "new_bonds_angstrom": {"Si3–F237": 1.59, "Si14–F238": 1.68}}]}}, "run_times": ["r²SCAN relaxation in our DFT code, 35 runs (235 to 237 atoms): 60 to 428 s each on 16 vCPUs (AMD EPYC, AMD EPYC 9755, Intel Xeon, Intel Xeon 6975P-C).", "search of the defect's forms with the learned potential PET-MAD, 6 runs (235 to 237 atoms): 160 to 411 s each on 16 vCPUs (AMD EPYC, Intel Xeon).", "r²SCAN single point with a search for lower states in our DFT code, 5 runs (235 to 237 atoms): 93 to 332 s each on 16 vCPUs (AMD EPYC, AMD EPYC 9755, Intel Xeon).", "r²SCAN rough single points on the proposed forms in our DFT code, 17 runs (235 to 237 atoms): 30 to 381 s each on 16 vCPUs (AMD EPYC 9755, Intel Xeon, Intel Xeon 6975P-C, Intel Xeon Platinum 8488C).", "relaxations with a learned potential, and not DFT, 12 runs (235 to 237 atoms): 4 to 13 s each on one shared H100.", "HSE06 relaxation in our DFT code, 6 runs (236 to 237 atoms): 197 to 3,247 s each on 16 vCPUs (AMD EPYC, Intel Xeon).", "HSE06 single point with a search for lower states in our DFT code, 2 runs (235 to 236 atoms): 27 to 29 s each on one H200.", "HSE06 relaxation in our DFT code (235 atoms): 21 s on one H200.", "HISS single point with a search for lower states in our DFT code, 2 runs (235 to 236 atoms): 48 to 49 s each on one H200.", "TASK single point with a search for lower states in our DFT code, 2 runs (235 to 236 atoms): 90 to 177 s each on 16 vCPUs (AMD EPYC, Intel Xeon).", "r²SCAN relaxation in our DFT code, 19 runs (236 to 237 atoms): 10 to 24 s each on one H100.", "r²SCAN single point with a search for lower states in our DFT code, 4 runs (237 atoms): 11 to 15 s each on one H100.", "HSE06 relaxation in our DFT code, 4 runs (237 atoms): 15 to 23 s each on one H100.", "HSE06 single point with a search for lower states in our DFT code, 3 runs (237 atoms): 30 to 33 s each on one H100.", "HISS single point with a search for lower states in our DFT code, 3 runs (237 atoms): 45 to 56 s each on one H100.", "TASK single point with a search for lower states in our DFT code, 3 runs (237 atoms): 11 to 13 s each on one H100.", "HSE06 single point with a search for lower states in our DFT code, 3 runs (237 atoms): 646 to 1,071 s each on 32 vCPUs (Intel Xeon)."]}